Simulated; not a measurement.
{"formula": "Ca5Pd4In", "space_group": "P4/mmm", "property": "orbital make-up of the electronic states", "method": {"name": "r²SCAN, with Löwdin's projections of the states", "program": "our DFT code", "known_error": "In our tests on 61 crystals, our DFT code and VASP agreed within 0.05 eV on a centre and 1 point on a share nine times in ten, but another choice of orbitals often changes a share by 10 to 60% of itself, and typically moves a centre by 0.1 eV, or by 0.3 for an early metal's d and 0.7 for a metal's p."}, "notes": ["Our DFT code projects the states on free atoms' orbitals, made orthogonal by Löwdin's method, and our own script averages over energy, so counts and shares are approximate.", "A shell's centre is the mean energy of the middle 80% of its filled states, over all its element's atoms, and its marks are the means around their 10% and 90% points. Its count includes its share of the bonds, so a formally empty shell has one too.", "Energies are from the Fermi level, and states are counted down to −12 eV, or −17 for In 5s and In 5p. A shell may have gaps between its marks, so its centre is a mean and needn't be a level. Weight in a distant band can pull a mark far out, and the centre too.", "Densities of states are of both spins, and are converged to about 5%, except beside narrow peaks and in dips. Those at the Fermi level are averaged over about 0.1 eV, so beside a steep edge they take in its tail.", "The rest of the states lies in shells that aren't named, such as most elements' outer s, or in no orbital, as between the atoms. Most metals' empty p shells aren't projected on, so their neighbours' counts and shares take in part of that weight.", "The empty d shell of Ca is projected on for the shares, and not for the counts.", "The d shell of Ca is wide enough to take in part of the neighbours' states, so its weight at the Fermi level can be too high.", "These states are calculated without spin–orbit coupling, which would split In 5p."], "structure": {"cell": {"a": 3.566, "c": 17.915}, "sites": [["Ca", "1a", 0, 0, 0], ["Ca", "2g", 0, 0, 0.1897], ["Ca", "2g", 0, 0, 0.3808], ["Pd", "2h", 0.5, 0.5, 0.0955], ["Pd", "2h", 0.5, 0.5, 0.2848], ["In", "1d", 0.5, 0.5, 0.5]], "relaxed_in": "r²SCAN", "starting_structure": "a calculated one from the Alexandria database"}, "values": {"filled_shells": {"Pd 4d": {"electrons_per_atom": 9.7, "centre_eV": -2.76, "lower_mark_eV": -3.4, "upper_mark_eV": -2.1}, "In 5s": {"electrons_per_atom": 1.5, "centre_eV": -5.2, "lower_mark_eV": -6.9, "upper_mark_eV": -2.1}, "In 5p": {"electrons_per_atom": 2.7, "centre_eV": -1.62, "lower_mark_eV": -4.6, "upper_mark_eV": -0.3}}, "states_at_the_fermi_level_per_eV_per_atom": 0.41, "mean_states_per_eV_per_atom_in_ranges_from_the_fermi_level": {"−1.5 to 0 eV": 0.41, "−0.3 to 0 eV": 0.36, "0 to 0.3 eV": 0.42, "0 to 1.5 eV": 0.48}, "shares_at_the_fermi_level_percent": {"Ca 3d": 38, "In 5p": 23, "Pd 4d": 11, "In 5s": 1, "the rest": 27}, "states_at_the_fermi_level_per_eV_per_atom_of_its_element": {"Ca 3d": 0.31, "Pd 4d": 0.11, "In 5s": 0.057, "In 5p": 0.92}}, "ground_state": {"method": "r²SCAN", "program": "our DFT code", "energy_above_hull_meV_per_atom": 63, "magnetic_order": "none"}, "notes_on_the_results": {"notes": ["Within 1.5 eV of the Fermi level the density of states, per eV and atom and averaged over about 0.1 eV, is highest (0.55) at +1.20 eV. Within 1.5 eV of the Fermi level it is lowest (0.30) at −0.35 eV."]}, "run_times": {"this_property": ["Our DFT code, r²SCAN single point with density of states, 2 runs (10 atoms, 300 k-points, 1,296-point k-mesh for the density of states): 23 to 32 s each on 16 vCPUs (AMD EPYC).", "Of these, the runs added for the analysis of the shells (methods run: r²SCAN) used 6.1 vCPU-minutes.", "Of these, the runs added for the analysis of the Fermi level (methods run: r²SCAN) used 8.5 vCPU-minutes.", "A calculation may also rest on runs that weren't added for it."]}}